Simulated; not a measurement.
{"formula": "LaScGa6", "space_group": "P4/mmm", "property": "relaxed structure and formation energy", "method": {"name": "r²SCAN", "program": "dft", "known_error": "On alloys and other crystals with few anions or none in our tests, it missed measured formation enthalpies by 0.05 eV per atom and volumes by 1.5% on average. Its competing phases and elements may have used any of our builds. Put on one zero, their energies agreed within 0.13 meV per atom in nine of ten, but about one magnetic run in fifty ended in another state."}, "notes": ["A learned potential took the relaxation's first steps, and DFT finished it. No distortion of lower symmetry was looked for, except any that an order of spins or orbitals brings, so the crystal may be unstable against one.", "The hull is built from a list of measured and predicted phases of these elements, in the same method. Most of those were relaxed by a learned potential and then loosely by DFT, which in a few left the potential's cell as it was.", "In our tests the cohesive energies of 22 transition metals missed by 0.4 eV per atom on average, and a compound carries its elements' errors in proportion.", "The states at the Fermi level are averaged over about 0.1 eV.", "A label such as Ga1 counts that element's sites, in the structure's order.", "The formation energy is relative to double hcp La, hcp Sc (ferromagnetic in r²SCAN, unlike the real metal; the moments lower that metal by about 40 meV per Sc atom) and α-Ga.", "Our list of phases has no other structure of this formula, so none was compared."], "values": {"formation_energy_eV_per_atom": -0.473, "energy_above_hull_meV_per_atom": 125, "cohesive_energy_eV_per_atom": 3.6, "band_gap_eV": 0.0, "states_at_fermi_level_per_eV_per_atom": 0.47, "unenhanced_sommerfeld_coefficient_mJ_per_K2_per_mol_of_atoms": 1.1, "density_g_per_cm3": 6.41, "volume_Å3_per_atom": 19.51, "magnetic_order": "none", "dimensions_of_bonding": 3, "is_polar": false, "nearest_neighbours_Å": {"Ga–Ga": 2.9, "Sc–Ga": 2.9, "La–Ga": 3.03}, "neighbours": {"La": "12 Ga (4 at 3.03 and 8 at 3.13 Å) [cuboctahedron]", "Sc": "12 Ga (8 at 2.90 and 4 at 3.03 Å) [cuboctahedron]", "Ga1": "4 La at 3.03 Å and 8 Ga at 3.13 Å [cuboctahedron]", "Ga2": "8 Ga at 2.90 Å and 4 Sc at 3.03 Å [cuboctahedron]", "Ga3": "2 Sc at 2.90 Å, 8 Ga (2 at 2.90, 4 at 3.03 and 2 at 3.13 Å) and 2 La at 3.13 Å [cuboctahedron]"}, "lowest_mixture_of_other_formulas": [{"formula": "LaGa3", "space_group": "C2/m", "share_of_atoms": 0.5, "formation_energy_eV_per_atom": -0.682, "structure_is_by_analogy": true}, {"formula": "ScGa3", "space_group": "Pm-3m", "share_of_atoms": 0.5, "formation_energy_eV_per_atom": -0.513, "structure_is_from": "the Materials Project"}], "energy_above_that_mixture_meV_per_atom": 125}, "structure": {"cell": {"a": 4.288, "c": 8.487}, "sites": [["La", "1a", 0, 0, 0], ["Sc", "1b", 0, 0, 0.5], ["Ga", "1c", 0.5, 0.5, 0], ["Ga", "1d", 0.5, 0.5, 0.5], ["Ga", "4i", 0, 0.5, 0.2692]], "relaxed_in": "r²SCAN", "before_relaxation": {"source": "a guess, made by putting other elements into a known structure and scaling its cell", "space_group": "P4/mmm", "cell": {"a": 4.296, "c": 8.511}, "sites": [["La", "1a", 0, 0, 0], ["Sc", "1b", 0, 0, 0.5], ["Ga", "1c", 0.5, 0.5, 0], ["Ga", "1d", 0.5, 0.5, 0.5], ["Ga", "4i", 0, 0.5, 0.2571]]}}, "notes_on_the_results": {"notes": ["No lower state came from starting with parallel or opposed spins."]}, "run_times": {"relaxation_and_ground_state": ["The learned potential PET-MAD, first guess at the structure, which DFT may not use (8 atoms): 13 s on 4 vCPUs (AMD EPYC).", "r²SCAN single point, 9 runs: from 8 s (8 atoms, 192 k-points, light settings) to 23 s (16 atoms, 128 k-points, spin-polarised, light settings) on 4 vCPUs (AMD EPYC), summing to 2.0 min.", "r²SCAN single point (16 atoms, 128 k-points, spin-polarised, light settings): 11 s on 16 vCPUs (AMD EPYC).", "r²SCAN relaxation (8 atoms, 216 k-points, 5 steps): 13 s on 4 vCPUs (AMD EPYC).", "r²SCAN single point with band energies (8 atoms, 294 k-points, bands at 148 k-points): 18 s on 4 vCPUs (AMD EPYC).", "Together these used 14 vCPU-minutes."]}}